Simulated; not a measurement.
{"formula": "LaP3O9", "space_group": "Cc", "property": "phonon spectrum", "method": {"name": "harmonic phonons by finite displacements in r²SCAN", "program": "Our DFT code for the forces and phonopy 4.13 for the interpolation, with our own scripts for the force constants and sums", "known_error": "In our tests of r²SCAN, 11 of 136 crystals with a measured structure had an imaginary mode, and in 7 crystals whose lowest mode was at 20i to 73i cm⁻¹, VASP's lay within 9 cm⁻¹ of it."}, "notes": ["The LO–TO splitting is from Born charges and ε∞ found by perturbation theory in our DFT code with r²SCAN.", "The optical frequencies at Γ are without the shift of the longitudinal modes.", "The zone's boundary is listed only where a wave doubles the cell.", "A negative frequency is an imaginary one.", "Wavevectors q are in the reciprocal axes of the conventional cell.", "The remaining notes are on the crystal's structure and ground state.", "The gap in r²SCAN is typically 20 to 30% too narrow, by our tests."], "caution": "Some of these results are doubtful; see the notes after them.", "structure": {"cell": {"a": 14.829, "b": 6.913, "c": 10.387, "beta": 127.85}, "sites": [["La", "4a", 0, 0.2304, 0], ["P", "4a", 0.1585, 0.4086, 0.8389], ["P", "4a", 0.2568, 0.0953, 0.7739], ["P", "4a", 0.339, 0.3943, 0.6543], ["O", "4a", 0.0865, 0.3095, 0.8738], ["O", "4a", 0.1014, 0.4971, 0.6753], ["O", "4a", 0.1375, 0.0297, 0.645], ["O", "4a", 0.2302, 0.4242, 0.4688], ["O", "4a", 0.258, 0.2649, 0.8799], ["O", "4a", 0.3055, 0.1943, 0.6891], ["O", "4a", 0.3426, 0.0503, 0.3896], ["O", "4a", 0.3483, 0.4498, 0.2611], ["O", "4a", 0.4408, 0.3606, 0.6605]], "relaxed_in": "r²SCAN", "starting_structure": "a guess, made by putting other elements into another crystal's structure, and relaxing or resizing it with learned potentials"}, "values": {"has_imaginary_modes": null, "highest_frequency_cm-1": 1311, "optical_frequencies_at_gamma_cm-1": [51, 55, 56, 62, 77, 84, 89, 94, 102, 111, 127, 131, 143, 143, 162, 170, 182, 186, 188, 202, 205, 210, 216, 254, 269, 282, 291, 308, 321, 323, 329, 344, 360, 385, 391, 398, 426, 429, 461, 468, 471, 479, 489, 505, 510, 521, 532, 546, 550, 577, 586, 674, 696, 717, 734, 764, 782, 918, 966, 991, 1030, 1067, 1069, 1103, 1103, 1113, 1148, 1154, 1182, 1213, 1217, 1217, 1229, 1232, 1306], "highest_longitudinal_frequency_at_gamma_cm-1": 1311, "frequencies_at_zone_boundary_cm-1": {"q = (1, 0, 0)": [8, 45, 46, 47, 60, 61, 67, 88, 88, 95, 102, 113, 115, 121, 124, 139, 148, 162, 170, 177, 180, 193, 203, 205, 212, 231, 263, 271, 278, 288, 313, 322, 332, 332, 340, 362, 382, 393, 395, 431, 431, 459, 465, 479, 483, 493, 511, 514, 520, 540, 544, 552, 584, 586, 676, 696, 712, 736, 764, 780, 918, 973, 1000, 1041, 1073, 1098, 1100, 1110, 1119, 1148, 1155, 1176, 1215, 1216, 1219, 1232, 1301, 1305], "q = (1/2, 1/2, 1/2)": [15, 40, 46, 52, 57, 58, 65, 73, 90, 93, 102, 106, 115, 119, 128, 133, 149, 160, 172, 180, 185, 190, 196, 206, 210, 225, 260, 261, 283, 285, 320, 323, 328, 331, 346, 351, 387, 393, 421, 424, 432, 435, 476, 484, 489, 495, 505, 508, 518, 520, 548, 554, 586, 588, 682, 685, 727, 731, 774, 776, 936, 941, 1022, 1041, 1072, 1093, 1099, 1109, 1131, 1138, 1166, 1167, 1212, 1216, 1226, 1234, 1285, 1293], "q = (0, 0, 1/2)": [29, 29, 43, 43, 51, 51, 71, 71, 81, 81, 99, 99, 122, 122, 131, 131, 159, 159, 178, 178, 191, 191, 204, 204, 216, 216, 262, 262, 287, 287, 324, 324, 328, 328, 346, 346, 387, 387, 422, 422, 435, 435, 485, 485, 492, 492, 509, 509, 522, 522, 554, 554, 584, 584, 683, 683, 726, 726, 775, 775, 948, 948, 1023, 1023, 1074, 1074, 1100, 1100, 1130, 1130, 1171, 1171, 1217, 1217, 1227, 1227, 1302, 1302], "q = (1/2, 1/2, 0)": [31, 39, 45, 47, 57, 63, 64, 69, 85, 96, 99, 112, 114, 117, 130, 137, 142, 168, 172, 181, 183, 189, 196, 204, 211, 220, 255, 272, 280, 290, 311, 319, 325, 338, 345, 363, 388, 393, 397, 428, 433, 461, 467, 474, 485, 491, 505, 510, 518, 536, 545, 550, 582, 592, 678, 694, 716, 735, 774, 776, 918, 969, 999, 1058, 1070, 1098, 1104, 1110, 1116, 1147, 1159, 1170, 1214, 1217, 1221, 1232, 1284, 1296], "q = (1, 0, 1/2)": [35, 35, 47, 47, 58, 58, 67, 67, 88, 88, 105, 105, 121, 121, 143, 143, 160, 160, 170, 170, 192, 192, 204, 204, 213, 213, 262, 262, 286, 286, 322, 322, 325, 325, 348, 348, 385, 385, 422, 422, 436, 436, 480, 480, 489, 489, 508, 508, 534, 534, 551, 551, 583, 583, 683, 683, 729, 729, 772, 772, 945, 945, 1016, 1016, 1088, 1088, 1105, 1105, 1129, 1129, 1170, 1170, 1215, 1215, 1226, 1226, 1304, 1304]}, "dispersion_cm-1": {"(ζ, 0, 0)": {"ζ = 0": [0, 0, 0, 52, 55, 56, 62, 77, 85, 89, 94, 102, 112, 128, 131, 143, 148, 162, 170, 183, 186, 198, 205, 210, 216, 234, 265, 269, 282, 291, 308, 321, 323, 329, 344, 360, 385, 392, 399, 429, 429, 461, 469, 471, 480, 489, 505, 515, 521, 540, 546, 550, 582, 586, 676, 696, 717, 736, 764, 782, 918, 966, 991, 1036, 1069, 1100, 1103, 1112, 1121, 1148, 1154, 1185, 1214, 1217, 1219, 1229, 1298, 1306], "ζ = 1/12*": [-4, 9, 12, 51, 55, 56, 62, 77, 84, 89, 94, 102, 112, 127, 131, 143, 149, 162, 170, 182, 186, 198, 205, 210, 216, 233, 265, 269, 282, 291, 308, 321, 323, 329, 344, 360, 385, 392, 399, 429, 429, 461, 469, 471, 480, 489, 505, 515, 521, 540, 546, 550, 582, 586, 676, 696, 717, 736, 764, 781, 918, 966, 991, 1036, 1069, 1100, 1103, 1112, 1121, 1148, 1154, 1185, 1214, 1217, 1219, 1229, 1298, 1306], "ζ = 1/2*": [28, 42, 46, 50, 52, 55, 72, 74, 83, 87, 97, 106, 113, 120, 130, 138, 160, 161, 171, 176, 180, 195, 204, 211, 213, 230, 263, 270, 280, 290, 312, 322, 325, 331, 341, 361, 384, 392, 397, 430, 430, 460, 467, 474, 481, 492, 508, 514, 522, 540, 546, 550, 583, 586, 676, 696, 715, 735, 764, 780, 918, 969, 995, 1038, 1071, 1101, 1101, 1112, 1120, 1148, 1154, 1180, 1214, 1218, 1220, 1229, 1300, 1306], "ζ = 1": [8, 45, 46, 47, 60, 61, 67, 88, 88, 95, 102, 113, 115, 121, 124, 139, 148, 162, 170, 177, 180, 193, 203, 205, 212, 231, 263, 271, 278, 288, 313, 322, 332, 332, 340, 362, 382, 393, 395, 431, 431, 459, 465, 479, 483, 493, 511, 514, 520, 540, 544, 552, 584, 586, 676, 696, 712, 736, 764, 780, 918, 973, 1000, 1041, 1073, 1098, 1100, 1110, 1119, 1148, 1155, 1176, 1215, 1216, 1219, 1232, 1301, 1305]}, "(0, ζ, 0)": {"ζ = 0": [0, 0, 0, 51, 55, 57, 62, 77, 84, 90, 94, 101, 111, 127, 133, 143, 143, 163, 175, 182, 188, 194, 202, 206, 210, 238, 254, 269, 283, 291, 308, 321, 323, 329, 345, 360, 391, 395, 398, 426, 430, 461, 468, 471, 479, 503, 510, 510, 529, 532, 550, 551, 577, 587, 674, 704, 717, 734, 764, 782, 918, 971, 1028, 1030, 1067, 1093, 1103, 1113, 1122, 1148, 1156, 1182, 1213, 1217, 1219, 1232, 1270, 1311], "ζ = 1/3*": [-11, 41, 42, 48, 51, 57, 61, 74, 85, 90, 96, 109, 113, 122, 132, 134, 156, 160, 174, 180, 188, 191, 196, 202, 212, 219, 255, 271, 282, 292, 310, 320, 326, 337, 342, 362, 390, 392, 398, 428, 431, 462, 468, 471, 483, 498, 505, 511, 521, 535, 547, 551, 580, 590, 676, 699, 717, 734, 770, 778, 919, 969, 1006, 1049, 1073, 1094, 1103, 1115, 1116, 1148, 1158, 1174, 1214, 1216, 1219, 1233, 1277, 1302], "ζ = 1/2*": [17, 36, 47, 53, 59, 59, 62, 76, 84, 92, 101, 111, 117, 124, 127, 133, 146, 163, 173, 180, 183, 191, 194, 205, 212, 220, 255, 273, 281, 291, 312, 321, 326, 333, 348, 363, 388, 392, 396, 429, 433, 462, 467, 474, 485, 492, 504, 511, 518, 536, 546, 551, 582, 591, 678, 694, 715, 735, 774, 775, 918, 969, 1000, 1057, 1071, 1098, 1101, 1113, 1116, 1147, 1159, 1170, 1214, 1216, 1218, 1234, 1284, 1296], "ζ = 1": [8, 45, 46, 47, 60, 61, 67, 88, 88, 95, 102, 113, 115, 121, 124, 139, 148, 162, 170, 177, 180, 193, 203, 205, 212, 231, 263, 271, 278, 288, 313, 322, 332, 332, 340, 362, 382, 393, 395, 431, 431, 459, 465, 479, 483, 493, 511, 514, 520, 540, 544, 552, 584, 586, 676, 696, 712, 736, 764, 780, 918, 973, 1000, 1041, 1073, 1098, 1100, 1110, 1119, 1148, 1155, 1176, 1215, 1216, 1219, 1232, 1301, 1305]}, "(0, 0, ζ)": {"ζ = 0": [0, 0, 0, 52, 55, 56, 62, 78, 86, 89, 94, 102, 111, 128, 131, 143, 149, 162, 170, 186, 186, 199, 205, 210, 214, 216, 258, 269, 282, 294, 308, 321, 323, 329, 344, 360, 385, 393, 401, 427, 429, 461, 471, 479, 489, 496, 505, 513, 521, 538, 546, 550, 581, 586, 675, 696, 717, 735, 767, 782, 941, 966, 991, 1039, 1069, 1083, 1103, 1103, 1113, 1148, 1154, 1182, 1216, 1217, 1227, 1229, 1296, 1306], "ζ = 1/4*": [20, 23, 35, 49, 50, 52, 67, 67, 84, 87, 96, 106, 117, 124, 129, 136, 153, 162, 173, 183, 186, 199, 204, 205, 215, 217, 259, 267, 283, 292, 316, 323, 324, 329, 343, 355, 386, 389, 410, 428, 429, 448, 480, 482, 490, 495, 504, 512, 519, 532, 550, 552, 583, 586, 677, 691, 720, 732, 769, 780, 942, 958, 1003, 1035, 1070, 1080, 1100, 1102, 1120, 1140, 1162, 1179, 1216, 1217, 1227, 1228, 1298, 1305], "ζ = 1/2": [29, 29, 43, 43, 51, 51, 71, 71, 81, 81, 99, 99, 122, 122, 131, 131, 159, 159, 178, 178, 191, 191, 204, 204, 216, 216, 262, 262, 287, 287, 324, 324, 328, 328, 346, 346, 387, 387, 422, 422, 435, 435, 485, 485, 492, 492, 509, 509, 522, 522, 554, 554, 584, 584, 683, 683, 726, 726, 775, 775, 948, 948, 1023, 1023, 1074, 1074, 1100, 1100, 1130, 1130, 1171, 1171, 1217, 1217, 1227, 1227, 1302, 1302]}}, "density_of_states": {"bin_width_cm-1": 100, "percent_of_modes": [13, 15, 10, 11, 10, 10, 3, 5, 0, 3, 5, 7, 7, 1], "percent_imaginary": "<0.1"}, "mean_frequency_cm-1": null, "zero_point_energy_meV_per_atom": null, "vibrational_entropy_J_per_K_mol_atoms": null, "isochoric_heat_capacity_J_per_K_mol_atoms": null}, "ground_state": {"method": "r²SCAN", "program": "our DFT code", "energy_above_hull_meV_per_atom": 28, "magnetic_order": "none"}, "notes_on_the_results": {"notes": ["The force constants are from frozen waves at 6 distinct wavevectors, on a superlattice that is at least 13 Å across. One more wave was calculated, where the interpolation was imaginary. One further wave was calculated apart, and the interpolation doesn't use it.", "It isn't settled whether any mode is imaginary. The lowest calculated mode is 9i cm⁻¹ at q = (1/3, 0, −1/2). That mode's stiffness is within the calculation's noise of zero. It has 53% of its kinetic energy on O, 34% on La and 13% on P. O moves furthest.", "The sums over the modes don't count as values, since they need every mode to be real, which is in doubt. With every imaginary mode taken as a real one of the same size, the sums over the zone give a mean frequency of 510 cm⁻¹, a zero-point energy of 94.9 meV per atom, and at 298 K an entropy of 18.9 and a heat capacity of 15.9 J/(K·mol of atoms). The lowest gap in the spectrum runs from 238 to 254 cm⁻¹.", "The dispersion's lines are in the reciprocal axes of the conventional cell, and run from Γ up to the wave that doubles the primitive cell. A point with * is interpolated, which is least sure for the lowest branches, and can make a real mode imaginary. At ζ = 0 the longitudinal modes have their shift for that direction. A mode with * that lies below the lowest calculated one may be the interpolation's own error. Here the interpolation may well make the lowest modes too soft.", "The remaining notes are on the crystal's structure and ground state.", "The crystal lies 28 meV per atom above another structure of this formula, a measured one (COD 1530369) in space group C222_1."]}, "run_times": {"this_property": ["Our DFT code, r²SCAN single point, 2 runs (26 atoms): 41 s (32 k-points) and 51 s (30 k-points) on 4 vCPUs (Intel Xeon).", "Our DFT code, r²SCAN single point, 431 runs: from 6 s (26 atoms, 32 k-points) to 4.8 min (156 atoms, 10 k-points) on 16 vCPUs, summing to 4.0 h.", "Our DFT code, r²SCAN DFPT permittivity and Born charges with their ground state (26 atoms, 24 k-points, further k-points of its own for the field's response): 20 s on 16 vCPUs (Intel Xeon).", "phonopy, phonon spectrum and thermal properties from given force constants (26 atoms): 12 s on 4 vCPUs (AMD EPYC).", "phonopy, phonon density of states from given force constants (26 atoms): 6 s on 4 vCPUs (AMD EPYC).", "phonopy, phonon dispersion from given force constants (26 atoms): 2 s on 4 vCPUs (AMD EPYC).", "Together these used 64 vCPU-hours."]}}